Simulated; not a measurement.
{"formula": "Pd4AuSe", "space_group": "C2/c", "property": "optical response and colour of a metal", "method": {"name": "r²SCAN", "program": "dft", "known_error": "In our tests on 21 metals, its reflectance near 633 nm missed the measured one by 4 percentage points in the median, but by 19 to 28 in copper, TiN and AuAl₂, and in an earlier test by 38 in VN."}, "notes": ["The spectrum is that of independent particles, without local fields or spin–orbit coupling. The free electrons' damping isn't calculated, but taken as 0.1 eV. The transitions between bands are smeared by 0.1 eV, and their lifetimes, which would smooth peaks and dips, are left out.", "A reflectance is a flat surface's at normal incidence, and the colour is that of its mirror reflection in daylight. They and ε are means over polarisations. The film is free-standing and has that mean ε, and the sunlight is AM1.5G. The sphere is far smaller than the wavelength, and a value for a range is a mean over photon energy.", "The lowest plasmon is taken as the first energy at which ε₁ rises through zero with an ε₂ under 2, or under 5 if that zero is sharp."], "structure": {"cell": {"a": 14.102, "b": 5.287, "c": 5.43, "beta": 99.1}, "sites": [["Pd", "8f", 0.0824, 0.0936, 0.9323], ["Pd", "8f", 0.1672, 0.3621, 0.5777], ["Au", "4e", 0, 0.408, 0.25], ["Se", "4c", 0.25, 0.25, 0]], "relaxed_in": "r²SCAN", "starting_structure": "a calculated one from the Alexandria database"}, "values": {"unscreened_plasma_energy_of_free_electrons_eV": 3.77, "least_unscreened_plasma_energy_over_polarisations_eV": 3.48, "polarisation_of_plasmon_and_onset": "in the direction in which the crystal conducts best", "lowest_plasmon_eV": null, "interband_onset_eV": null, "reflectance_percent": {"450 nm": 55, "550 nm": 59, "633 nm": 61, "650 nm": 61}, "permittivity_at_633_nm": {"ε1": -6.9, "ε2": 20}, "interband_ε2": {"0.5 eV": 83, "0.75 eV": 56, "1 eV": 41, "1.25 eV": 33, "1.5 eV": 27, "2 eV": 19, "3 eV": 11, "5 eV": 5.4}, "plasmonic_quality_−ε1/ε2_at_633_nm": 0.35, "colour_CIELAB": {"L*": 81, "a*": 0, "b*": 3, "C*": 3}, "sunlight_absorbed_by_an_opaque_piece_percent": 36, "daylight_through_a_10_nm_film_percent": 24, "width_of_hyperbolic_range_eV": 0.0, "absorption_of_a_small_sphere_in_water_um2_per_um3": {"400 to 700 nm": 18, "700 to 1350 nm": 4.6}, "mean_interband_ε2_from_800_to_2500_nm": 45}, "ground_state": {"method": "r²SCAN", "program": "dft", "energy_above_hull_meV_per_atom": 94, "magnetic_order": "none"}, "notes_on_the_results": {"notes": ["The free electrons' plasma energy is 3.77 eV (4.2 nearly perpendicular to the bc plane, 3.5 along b and 3.5 at 6° from c). The plasmon is given for light polarised in the direction in which the crystal conducts best. That polarisation's ε₁ first rises through zero at 7.52 eV, but with an ε₂ of 3.3 that is too damped to count as a plasmon. With such a loss a zero counts only if its width is under a fifth of its energy, and this one's width is more than that energy. That polarisation has no plasmon up to 24 eV.", "For light polarised in the direction in which the crystal conducts best, the ε₂ of the transitions between bands is already over 1 at 0.3 eV, the lowest energy that is looked at, so no onset is given.", "At 633 nm, depending on the polarisation, the reflectance runs from 57 to 66%, a contrast of 9 points.", "The absorption of a small sphere of it in water has no strong, clear peak between 0.5 and 5 eV, but rises to 87 μm² per μm³ by 5 eV. The sphere's plasmon needs ε₁ near −3.5 and a small ε₂.", "From 6.29 eV to 7.57 eV, ε₁ is negative for one polarisation and positive for another, and that is the widest of several such stretches. But to count as hyperbolic it has to be larger in size than ε₂ in both, and no such range is 0.05 eV wide. Within that stretch it comes nearest at 7.24 eV, where ε is −0.38 + 3.5i at 38° from a and 0.48 + 3.2i at 29° from c."]}, "run_times": {"this_property": ["r²SCAN single point with independent-particle optics (12 atoms, 288 k-points, 144-point k-mesh for the optics, 209 bands, k·p interpolation between the k-points): 89 s on 16 vCPUs (Intel Xeon)."]}}